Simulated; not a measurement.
{"subject": "A step of wet etching: the Ge–Ge bond of Ge(OGeH₃)(GeH₃)₂–GeH₃, attacked in water by HF, with 3 further water molecules", "context": "The cluster is a free molecule that stands for one site of germanium under its native oxide, with no lattice to hold it. The etchant is met in dilute HF. Clusters and etchants are crossed systematically, so this needn't be a workable etch, and one step's rate isn't a film's etch rate.", "cluster_smiles": "[GeH3][O][Ge:1]([GeH3])([GeH3])[GeH3:2]", "etchant_smiles": "[FH:3]", "numbered_atoms": "1 is the centre, 2 leaves it, and 3 or an atom like it attacks. Protons on N, O, S and halogens are free to move, so the names are of the starting forms.", "total_charge": 0, "method": {"search": "A learned potential (OrbMol-v2), with a correction for the solvent that we fitted to DFT, searched at random for the complexes, intermediates and saddles, with protons passing directly or by way of the other molecules. It kept only paths on which the named etchant breaks the named bond, though a water may bind the centre too, and which leave the cluster's other bonds whole. So an attack by another of the molecules, on another bond or on a capping group may be faster. Most of that search ran on a quicker network that we taught to copy the potential, which then refined the lowest. All structures are closed shells, so no path by way of radicals, or of the solid's own electrons and holes, was searched.", "structures_and_vibrations": "B3LYP-D4 in PySCF, in a C-PCM continuum of water with SMD's radii (but at least 2 Å for metals), then converged the lowest candidates, followed each saddle downhill to both its ends by relaxations in short steps, and gave the vibrations, by differences of its forces. Its basis is def2-SVP on H to F, and def2-TZVP on heavier atoms without the main groups' f functions, with diffuse functions on N, chalcogens and halogens. Every structure, vibration and energy here is from DFT or beyond. ", "energies": "Final energies are single points by PySCF, in the def2-TZVPD basis with density fitting, in SMD's continuum of water at 25 °C, with SMD18's radii for Br and I and at least 2 Å for each metal. Elements past Kr have def2's scalar-relativistic core potentials, and there is no other relativity, no spin–orbit coupling and no counterpoise correction. The second continuum is C-PCM, with 1.2 times the van der Waals radii (1.32 Å for H, and at least 2.4 Å for metals) and no surface tensions. The values in a vacuum are on the same structures. There most ions with two or more negative charges don't bind their last electrons, which only the basis holds in.", "charges_and_bond_orders": "Charges, Wiberg's bond orders (both in intrinsic atomic orbitals) and frontier levels are ωB97M-V's in SMD. Atoms are numbered by their lines in that point's own structure, and angles are in degrees.", "free_energies": "A free energy adds to each method's energy the zero-point and thermal terms of a rigid rotor and harmonic oscillator, with Grimme's free-rotor entropy for soft modes, at 1 mol/L. Each state is the lowest arrangement that was found for it, with no symmetry number or entropy of conformers, so values are for one bond. Changes of conformer and of hydrogen bonds, the moves of protons away from an intermediate's centre or within the reactants' and products' complexes, and a metal's uptake of water are all taken to be fast.", "barriers_and_rates": "The barrier is the largest rise in free energy along the path, from the separate reactants, their complex, or any intermediate that is reached before that rise's top. B3LYP-D4, with estimated thermal terms, judges which minima off the path are so reached. But where such a minimum seemed deep enough to raise the barrier, and its way in lay within about 30 kJ/mol of that top, ωB97M-V at 25 °C settles it for all methods. Every method's barrier is along the path that is lowest by ωB97M-V, which needn't be its own lowest. Rates are Eyring's, with no tunnelling or recrossing. The continuum is that of pure water at 25 °C at every temperature, which is a rough stand-in for a hot or concentrated bath, and its own entropy is counted in the energy. Bringing molecules together costs a gas's entropy here, so a barrier from the separate reactants probably grows too fast with temperature, by roughly 15 kJ/mol in 100 K, and these rates give no reliable activation energy."}, "known_errors": "These calculations missed their check against measurements, in every method. On 31 measured rates of molecules in water, ωB97M-V's barriers are 13 kJ/mol (17%) off on average, which is over a hundredfold in rate. It orders 49 of 53 clearly different pairs of molecules' rates rightly, but its differences are about as far off as the measured ones are large. Against 19 etch rates of Si, Ge and their compounds, each taken as one site's barrier, it's 27 kJ/mol (30%) off, and orders only 16 of 21 clear pairs rightly, so it doesn't predict selectivities. Its 22 activation energies are 30 kJ/mol (51%) too low on average. No molecule tested an oxidation, fluoride's attack on Si, or any bond of Si or Ge but Si–O, and nothing tested HfO₂, ZrO₂, a low-k film or any III–V compound but AlN. For bonds of Ge, ωB97M-V rightly makes SiGe slower than Si in TMAH, but with a barrier 40 kJ/mol (46%) too high. That of Ge in H₂O₂ is 57 (83%) too high, which wrongly makes it slower than Si there, though it really etches far faster. In our own tests, three new searches in place of the one, with an earlier and less thorough way of following them up, moved 102 barriers by 4 kJ/mol (6%) on average, 13 of them by over 10, and by at most 26. Converging and vibrating the structures again in a triple-zeta basis on every atom moved 21 smaller cases' barriers by 1.2 kJ/mol (1.4%) on average, and by at most 4. The forces leave out the grid's response. Adding it, on a finer grid, moved 34 structures' free energies by 0.3 kJ/mol on average (0.4% of a typical barrier), and by at most 3.", "separate_reactants": {"about": "The zero of every level is the cluster alone at 1 mol/L, and the etchant together with its waters at 1 mol/L, each in the continuum.", "cluster": {"centre": "Ge3", "centre's_charge": 0.45, "centre's_neighbours": [{"atoms": "Ge3–Ge6", "group": "GeH₃, which leaves", "length_ang": 2.45, "bond_order": 0.95, "charge": 0.25}, {"atoms": "Ge3–O2", "group": "O(Ge)", "length_ang": 1.835, "bond_order": 0.74, "charge": -0.94, "hydrogen_bonds_accepted": 0, "angle_from_the_leaving_atom": 108}, {"atoms": "Ge3–Ge4", "group": "GeH₃", "length_ang": 2.442, "bond_order": 0.96, "charge": 0.28, "angle_from_the_leaving_atom": 113}, {"atoms": "Ge3–Ge5", "group": "GeH₃", "length_ang": 2.449, "bond_order": 0.95, "charge": 0.25, "angle_from_the_leaving_atom": 112}], "highest_filled_eV": -8.904, "lowest_empty_eV": 1.01}, "etchant_with_its_waters": {"molecules": "HF + 3 H₂O", "highest_filled_eV": -11.694}}, "mechanism": "direct: no adduct of the new group was found to lie on the path", "lowest_path_found": [{"point": "the reactants' complex", "molecules": "Ge₅H₁₂O + HF + 3 H₂O", "free_energy_at_25_C_kJ_per_mol": {"ωB97M-V": 17.0, "PBE0-D3(BJ)": 13.1, "r²SCAN-D4": 16.4, "LC-ωPBE-D3(BJ)": 13.5, "ωB97M-V in C-PCM": 28.8}, "energy_without_thermal_terms_by_ωB97M-V_kJ_per_mol": -39.4, "centre": "Ge3", "centre's_charge": 0.41, "centre's_neighbours": [{"atoms": "Ge3–Ge6", "group": "GeH₃, which leaves", "length_ang": 2.447, "bond_order": 0.96, "charge": 0.27}, {"atoms": "Ge3–O2", "group": "O(Ge)", "length_ang": 1.86, "bond_order": 0.69, "charge": -0.87, "hydrogen_bonds_accepted": 2, "angle_from_the_leaving_atom": 106}, {"atoms": "Ge3–Ge4", "group": "GeH₃", "length_ang": 2.447, "bond_order": 0.96, "charge": 0.27, "angle_from_the_leaving_atom": 115}, {"atoms": "Ge3–Ge5", "group": "GeH₃", "length_ang": 2.444, "bond_order": 0.97, "charge": 0.28, "angle_from_the_leaving_atom": 112}]}, {"point": "saddle 1", "what": "Between the two ends of its descents, Ge3–F7 forms, Ge3–Ge6 breaks and H24 moves from O2 to O8.", "unstable_mode_per_cm": "102i", "that_mode_mostly_changes": ["Ge3–Ge6"], "free_energy_at_25_C_kJ_per_mol": {"ωB97M-V": 139.9, "PBE0-D3(BJ)": 142.5, "r²SCAN-D4": 135.5, "LC-ωPBE-D3(BJ)": 155.7, "ωB97M-V in C-PCM": 159.5}, "energy_without_thermal_terms_by_ωB97M-V_kJ_per_mol": 80.4, "centre": "Ge3", "centre's_charge": 0.86, "centre's_neighbours": [{"atoms": "Ge3–Ge6", "group": "GeH₃, which leaves", "length_ang": 3.341, "bond_order": 0.2, "charge": -0.36}, {"atoms": "Ge3–O2", "group": "O(Ge)", "length_ang": 1.852, "bond_order": 0.69, "charge": -0.85, "hydrogen_bonds_accepted": 2, "angle_from_the_leaving_atom": 93}, {"atoms": "Ge3–Ge4", "group": "GeH₃", "length_ang": 2.443, "bond_order": 0.94, "charge": 0.29, "angle_from_the_leaving_atom": 79}, {"atoms": "Ge3–Ge5", "group": "GeH₃", "length_ang": 2.447, "bond_order": 0.93, "charge": 0.29, "angle_from_the_leaving_atom": 77}, {"atoms": "Ge3–F7", "group": "F", "length_ang": 1.866, "bond_order": 0.51, "charge": -0.64, "hydrogen_bonds_accepted": 0, "angle_from_the_leaving_atom": 173}], "other_changing_bonds": [{"atoms": "O2–H24", "length_ang": 1.455, "bond_order": 0.22}, {"atoms": "O8–H24", "length_ang": 1.051, "bond_order": 0.61}]}, {"point": "intermediate 1", "what": "an intermediate with the bond broken and a new group on the centre", "molecules": "Ge₄H₉OF + GeH₃⁻ + H₃O⁺ + 2 H₂O", "free_energy_at_25_C_kJ_per_mol": {"ωB97M-V": 122.0, "PBE0-D3(BJ)": 126.3, "r²SCAN-D4": 118.9, "LC-ωPBE-D3(BJ)": 136.2, "ωB97M-V in C-PCM": 143.0}, "energy_without_thermal_terms_by_ωB97M-V_kJ_per_mol": 68.8, "centre": "Ge3", "centre's_charge": 0.94, "centre's_neighbours": [{"atoms": "Ge3–Ge6", "group": "GeH₃, which leaves", "length_ang": 4.057, "bond_order": 0, "charge": -0.3}, {"atoms": "Ge3–O2", "group": "O(Ge)", "length_ang": 1.834, "bond_order": 0.71, "charge": -0.87, "hydrogen_bonds_accepted": 2, "angle_from_the_leaving_atom": 89}, {"atoms": "Ge3–Ge4", "group": "GeH₃", "length_ang": 2.451, "bond_order": 0.94, "charge": 0.29, "angle_from_the_leaving_atom": 73}, {"atoms": "Ge3–Ge5", "group": "GeH₃", "length_ang": 2.454, "bond_order": 0.93, "charge": 0.28, "angle_from_the_leaving_atom": 73}, {"atoms": "Ge3–F7", "group": "F", "length_ang": 1.822, "bond_order": 0.58, "charge": -0.6, "hydrogen_bonds_accepted": 0, "angle_from_the_leaving_atom": 172}]}, {"point": "saddle 2", "what": "Between the two ends of its descents, H29 moves from O10 to Ge6.", "unstable_mode_per_cm": "762i", "that_mode_mostly_changes": ["O10–H29", "Ge6–H29"], "free_energy_at_25_C_kJ_per_mol": {"ωB97M-V": 121.4, "PBE0-D3(BJ)": 124.1, "r²SCAN-D4": 115.8, "LC-ωPBE-D3(BJ)": 132.8, "ωB97M-V in C-PCM": 138.8}, "energy_without_thermal_terms_by_ωB97M-V_kJ_per_mol": 75.2, "note": "By ωB97M-V, with the thermal terms, it lies under a neighbouring minimum, and so is no barrier from that side.", "centre": "Ge3", "centre's_charge": 0.95, "centre's_neighbours": [{"atoms": "Ge3–Ge6", "group": "GeH₃, which leaves", "length_ang": 4.029, "bond_order": 0, "charge": -0.19}, {"atoms": "Ge3–O2", "group": "O(Ge)", "length_ang": 1.817, "bond_order": 0.75, "charge": -0.9, "hydrogen_bonds_accepted": 1, "angle_from_the_leaving_atom": 84}, {"atoms": "Ge3–Ge4", "group": "GeH₃", "length_ang": 2.453, "bond_order": 0.93, "charge": 0.29, "angle_from_the_leaving_atom": 74}, {"atoms": "Ge3–Ge5", "group": "GeH₃", "length_ang": 2.455, "bond_order": 0.92, "charge": 0.27, "angle_from_the_leaving_atom": 75}, {"atoms": "Ge3–F7", "group": "F", "length_ang": 1.823, "bond_order": 0.58, "charge": -0.61, "hydrogen_bonds_accepted": 0, "angle_from_the_leaving_atom": 176}], "other_changing_bonds": [{"atoms": "Ge6–H29", "length_ang": 1.934, "bond_order": 0.46}, {"atoms": "O10–H29", "length_ang": 1.176, "bond_order": 0.46}]}, {"point": "the products' complex", "molecules": "Ge₄H₉OF + GeH₄ + 3 H₂O", "free_energy_at_25_C_kJ_per_mol": {"ωB97M-V": 2.4, "PBE0-D3(BJ)": 21.8, "r²SCAN-D4": 14.0, "LC-ωPBE-D3(BJ)": 7.6, "ωB97M-V in C-PCM": 18.6}, "energy_without_thermal_terms_by_ωB97M-V_kJ_per_mol": -43.4, "centre": "Ge3", "centre's_charge": 0.94, "centre's_neighbours": [{"atoms": "Ge3–Ge6", "group": "GeH₄, which leaves", "length_ang": 4.03, "bond_order": 0, "charge": 0.39}, {"atoms": "Ge3–O2", "group": "O(Ge)", "length_ang": 1.801, "bond_order": 0.78, "charge": -0.89, "hydrogen_bonds_accepted": 1}, {"atoms": "Ge3–Ge4", "group": "GeH₃", "length_ang": 2.451, "bond_order": 0.94, "charge": 0.28}, {"atoms": "Ge3–Ge5", "group": "GeH₃", "length_ang": 2.455, "bond_order": 0.93, "charge": 0.28}, {"atoms": "Ge3–F7", "group": "F", "length_ang": 1.837, "bond_order": 0.55, "charge": -0.58, "hydrogen_bonds_accepted": 1}]}], "barrier": {"at_25_C_kJ_per_mol": {"ωB97M-V": 139.9, "PBE0-D3(BJ)": 142.5, "r²SCAN-D4": 135.5, "LC-ωPBE-D3(BJ)": 155.7, "ωB97M-V in C-PCM": 159.5}, "range_over_the_methods_kJ_per_mol": 24.0, "that_range_as_percent_of_ωB97M-V's_barrier": 17, "by_ωB97M-V_it_runs": "from the separate reactants to saddle 1", "its_parts_by_ωB97M-V_kJ_per_mol": {"energy_in_a_vacuum": 123.6, "the_continuum": -43.2, "zero_point_energy": 4.2, "thermal_enthalpy": -0.8, "minus_T_times_entropy": 56.2}, "the_same_rise_by_the_structures'_B3LYP-D4_kJ_per_mol": 144.0}, "rates": [{"celsius": 25, "barrier_by_ωB97M-V_kJ_per_mol": 139.9, "log10_of_the_rate_per_second_with_1_mol_per_L_of_etchant": {"ωB97M-V": -11.7, "PBE0-D3(BJ)": -12.2, "r²SCAN-D4": -10.9, "LC-ωPBE-D3(BJ)": -14.5, "ωB97M-V in C-PCM": -15.1}, "log10_of_the_dilute_rate_constant_from_the_separate_reactants_by_ωB97M-V_L_per_mol_s": -11.7}, {"celsius": 80, "barrier_by_ωB97M-V_kJ_per_mol": 150.4, "log10_of_the_rate_per_second_with_1_mol_per_L_of_etchant": {"ωB97M-V": -9.4, "PBE0-D3(BJ)": -9.8, "r²SCAN-D4": -8.7, "LC-ωPBE-D3(BJ)": -11.7, "ωB97M-V in C-PCM": -12.3}}], "other_minima": [{"point": "intermediate 2", "what": "an adduct", "molecules": "Ge₅H₁₃OF + 3 H₂O", "free_energy_at_25_C_kJ_per_mol": {"ωB97M-V": 10.1, "PBE0-D3(BJ)": 24.2, "r²SCAN-D4": 19.7, "LC-ωPBE-D3(BJ)": 16.4, "ωB97M-V in C-PCM": 13.1}, "energy_without_thermal_terms_by_ωB97M-V_kJ_per_mol": -49.6, "centre": "Ge3", "centre's_charge": 0.45, "centre's_neighbours": [{"atoms": "Ge3–Ge6", "group": "GeH₃, which leaves", "length_ang": 2.447, "bond_order": 0.96, "charge": 0.28}, {"atoms": "Ge3–O2", "group": "OH(Ge)", "length_ang": 2.513, "bond_order": 0.17, "charge": -0.84, "hydrogen_bonds_accepted": 0, "angle_from_the_leaving_atom": 85}, {"atoms": "Ge3–Ge4", "group": "GeH₃", "length_ang": 2.448, "bond_order": 0.96, "charge": 0.28, "angle_from_the_leaving_atom": 129}, {"atoms": "Ge3–Ge5", "group": "GeH₃", "length_ang": 2.445, "bond_order": 0.96, "charge": 0.28, "angle_from_the_leaving_atom": 115}, {"atoms": "Ge3–F7", "group": "F", "length_ang": 1.927, "bond_order": 0.45, "charge": -0.63, "hydrogen_bonds_accepted": 1, "angle_from_the_leaving_atom": 94}]}], "net_reaction": {"about": "That bond's reaction with the neutral reagent, between separate molecules in the continuum with no explicit water, each at 1 mol/L but for water, which is pure. Against eight measured equilibria, ωB97M-V's net reactions are 28 kJ/mol (109%) too favourable for the four in which HF replaces a borate's OH, and 6 (47%) off on average for the rest. Against the NBS tables (Wagman et al., J. Phys. Chem. Ref. Data 11, Suppl. 2, 1982), ωB97M-V in SMD hydrates a lone HF 14 kJ/mol (43%) too weakly, and a water 4 kJ/mol (16%) too strongly, which by itself makes the side with HF too high.", "smiles": "F + [GeH3][O][Ge]([GeH3])([GeH3])[GeH3] >> [F][Ge]([GeH3])([GeH3])[O][GeH3] + [GeH4]", "free_energy_at_25_C_kJ_per_mol": {"ωB97M-V": -48.7, "PBE0-D3(BJ)": -32.4, "r²SCAN-D4": -48.0, "LC-ωPBE-D3(BJ)": -41.0, "ωB97M-V in C-PCM": -44.9}, "energy_without_thermal_terms_by_ωB97M-V_kJ_per_mol": -35.2}, "other_saddles_or_held_points": {"about": "These are the structures' own B3LYP-D4 energies, with no thermal terms, above the reactants' complex. None is on the paths above.", "list": [{"between": ["the reactants' complex", "intermediate 2"], "is_a_saddle": false, "energy_kJ_per_mol": 54.2, "changing_bonds_ang": ["Ge–F 3.37"]}, {"between": ["an adduct", "a side reaction's product"], "is_a_saddle": true, "energy_kJ_per_mol": 62.8, "changing_bonds_ang": ["O–Ge 2.09", "O–H 1.55", "O–H 1.03", "O–H 1.35", "O–H 1.11"]}, {"between": ["the reactants' complex", "an adduct"], "is_a_saddle": false, "energy_kJ_per_mol": 96.3, "changing_bonds_ang": ["Ge–F 3.77"]}, {"between": ["intermediate 1", "an intermediate with the bond broken and a new group on the centre"], "is_a_saddle": true, "energy_kJ_per_mol": 139.3, "changing_bonds_ang": ["O–H 1.25", "O–H 1.16"]}, {"between": ["an intermediate with the bond broken and a new group on the centre", "a side reaction's product"], "is_a_saddle": false, "energy_kJ_per_mol": 142.4, "changing_bonds_ang": ["Ge–Ge 4.40"]}]}, "starts_in_the_search": 9342, "series": ["Ge–GeH₃, with GeH₃ or OGeH₃ on the centre, in which what changes is the number of OGeH₃ groups on the centre", "Ge(OGeH₃)(GeH₃)₂–GeH₃ with each etchant"], "structures_ang": {"the separate cluster": ["Ge 2.387 -1.507 -0.501", "O 1.353 -0.585 0.665", "Ge -0.249 0.225 0.286", "Ge -0.897 1.212 2.424", "Ge -1.813 -1.510 -0.451", "Ge 0.155 1.908 -1.448", "H 3.630 -1.904 0.311", "H 1.597 -2.738 -0.983", "H 2.737 -0.577 -1.678", "H -2.254 1.930 2.282", "H 0.157 2.238 2.891", "H -1.028 0.118 3.505", "H -3.243 -0.932 -0.512", "H -1.806 -2.697 0.536", "H -1.444 -2.039 -1.852", "H -1.063 2.850 -1.552", "H 0.382 1.256 -2.827", "H 1.399 2.751 -1.096"], "the reactants' complex": ["Ge -0.848 1.368 -2.390", "O -0.273 0.560 -0.854", "Ge -0.486 -1.245 -0.460", "Ge 0.688 -2.488 -2.210", "Ge 0.575 -1.483 1.729", "Ge -2.900 -1.640 -0.377", "F 2.281 1.667 3.982", "O 2.310 1.253 -0.289", "O 1.481 2.628 1.909", "O -1.100 1.970 1.343", "H -2.368 1.160 -2.472", "H -0.457 2.840 -2.203", "H -0.110 0.698 -3.560", "H -0.094 -2.466 -3.538", "H 0.861 -3.954 -1.764", "H 2.082 -1.869 -2.442", "H -0.111 -0.578 2.771", "H 2.071 -1.118 1.656", "H 0.445 -2.951 2.185", "H -3.177 -2.987 0.320", "H -3.513 -1.682 -1.791", "H -3.580 -0.513 0.427", "H 1.939 2.057 3.107", "H 1.390 0.983 -0.539", "H 2.727 0.433 0.016", "H 0.511 2.448 1.796", "H 1.890 2.158 1.135", "H -0.849 1.454 0.535", "H -1.385 1.297 1.980"], "saddle 1": ["Ge -2.883 0.462 -0.956", "O -1.131 0.029 -0.567", "Ge 0.253 1.254 -0.459", "Ge 2.383 0.090 -0.733", "Ge -0.366 3.280 0.767", "Ge 0.954 0.472 2.713", "F -0.008 1.867 -2.202", "O -0.731 -1.883 0.994", "O 0.400 -3.537 -0.546", "O -0.224 -1.828 -2.542", "H -3.009 1.975 -0.741", "H -3.103 0.042 -2.414", "H -3.706 -0.367 0.037", "H 2.286 -1.335 -0.171", "H 2.727 0.037 -2.238", "H 3.464 0.887 0.016", "H -0.728 4.391 -0.240", "H 0.838 3.718 1.617", "H -1.571 2.978 1.671", "H 2.373 1.162 2.884", "H 1.258 -0.778 3.660", "H 0.190 1.334 3.809", "H -0.563 -1.131 -1.939", "H -0.972 -1.113 0.321", "H -0.217 -2.601 0.434", "H -0.083 -1.423 1.588", "H 1.359 -3.568 -0.403", "H 0.274 -2.994 -1.370", "H 0.534 -1.420 -2.989"], "intermediate 1": ["Ge -2.844 0.553 -1.346", "O -1.101 0.163 -0.881", "Ge 0.258 1.384 -0.714", "Ge 2.360 0.128 -0.817", "Ge -0.396 3.142 0.867", "Ge 0.984 -0.051 3.011", "F 0.133 2.182 -2.347", "O -0.968 -1.588 1.065", "O 0.317 -3.443 -0.187", "O -0.171 -1.990 -2.426", "H -3.152 1.934 -0.752", "H -2.894 0.538 -2.879", "H -3.651 -0.581 -0.706", "H 2.272 -1.105 0.090", "H 2.567 -0.293 -2.284", "H 3.499 1.057 -0.365", "H -1.303 4.142 0.127", "H 0.871 3.851 1.369", "H -1.153 2.492 2.034", "H 1.746 1.154 2.310", "H 2.276 -0.751 3.620", "H 0.559 0.737 4.324", "H -0.509 -1.200 -1.945", "H -1.072 -0.909 0.319", "H -0.437 -2.361 0.648", "H -0.320 -1.104 1.783", "H 1.260 -3.407 0.036", "H 0.241 -2.998 -1.073", "H 0.628 -1.677 -2.879"], "saddle 2": ["Ge -2.117 -1.898 -0.644", "O -0.439 -1.697 0.066", "Ge 1.130 -1.581 -0.842", "Ge 2.932 -1.707 0.817", "Ge 0.949 -0.012 -2.721", "Ge 1.366 2.069 0.847", "F 1.149 -3.212 -1.657", "O -2.728 1.095 1.969", "O -2.098 2.057 -0.519", "O -0.403 -0.121 2.159", "H -2.236 -0.896 -1.804", "H -3.053 -1.578 0.525", "H -2.231 -3.352 -1.123", "H 3.529 -3.124 0.742", "H 2.353 -1.450 2.216", "H 4.007 -0.664 0.478", "H 2.362 0.459 -3.103", "H 0.305 -0.756 -3.905", "H 0.080 1.183 -2.306", "H 0.506 3.108 0.004", "H 2.232 3.108 1.665", "H 2.414 1.700 -0.272", "H -1.309 0.327 2.166", "H -2.577 1.484 1.070", "H -1.990 1.305 -1.125", "H -1.191 2.393 -0.393", "H -2.816 1.855 2.565", "H -0.440 -0.794 1.406", "H 0.315 0.699 1.718"], "the products' complex": ["Ge 0.336 -0.218 2.778", "O -0.040 -0.053 0.996", "Ge 0.260 -1.212 -0.348", "Ge -0.176 -0.053 -2.464", "Ge 2.201 -2.661 0.054", "Ge 2.866 1.829 0.104", "F -1.162 -2.354 -0.128", "O -3.494 1.244 -1.180", "O -1.494 2.165 0.435", "O -3.788 -1.383 -0.302", "H 1.627 -1.042 2.895", "H -0.866 -0.925 3.423", "H 0.498 1.228 3.262", "H 0.978 -0.383 -3.426", "H -1.506 -0.566 -3.042", "H -0.242 1.459 -2.212", "H 2.498 -3.405 -1.260", "H 1.857 -3.668 1.165", "H 3.408 -1.803 0.460", "H 1.666 2.783 0.212", "H 4.131 2.634 -0.249", "H 3.077 1.105 1.443", "H -2.769 1.608 -0.610", "H -3.120 1.230 -2.074", "H 2.603 0.793 -1.003", "H -1.838 2.467 1.289", "H -3.681 -0.459 -0.626", "H -2.877 -1.726 -0.237", "H -0.951 1.363 0.647"], "intermediate 2": ["Ge -0.365 3.419 0.358", "O -0.760 1.648 0.581", "Ge 0.786 -0.324 0.766", "Ge -1.275 -1.488 1.390", "Ge 1.803 0.885 2.633", "Ge 1.543 0.357 -1.459", "F 1.886 -1.906 0.804", "O -1.105 -1.680 -2.462", "O -2.293 0.582 -1.396", "O 0.610 -3.401 -1.092", "H -1.520 4.035 -0.448", "H -0.270 3.979 1.783", "H 0.976 3.514 -0.386", "H -2.081 -2.033 0.200", "H -0.862 -2.679 2.283", "H -2.176 -0.547 2.213", "H 2.995 0.084 3.196", "H 0.772 1.099 3.760", "H 2.308 2.266 2.168", "H 0.478 1.128 -2.254", "H 2.772 1.275 -1.274", "H 1.990 -0.882 -2.260", "H -0.595 -1.420 -3.244", "H -1.348 1.312 -0.145", "H -0.491 -2.253 -1.942", "H -3.133 0.271 -1.028", "H -1.847 -0.234 -1.732", "H 0.076 -4.058 -0.621", "H 1.127 -2.948 -0.390"]}, "run_times": ["search by a learned potential (OrbMol-v2) plus a model of solvation (29 atoms): 690 s on 32 vCPUs (AMD EPYC).", "convergence of saddles, with the descents to their ends, by B3LYP-D4 in C-PCM water, in PySCF, 14 runs (29 atoms): 166 to 1,870 s each on 16 vCPUs (AMD EPYC, Intel Xeon).", "relaxation of the lowest candidates by B3LYP-D4 in C-PCM water, in PySCF, 5 runs (29 atoms): 146 to 1,235 s each on 16 vCPUs (AMD EPYC, Intel Xeon).", "vibrations by B3LYP-D4 in C-PCM water, in PySCF, 6 runs (29 atoms): 1,235 to 1,930 s each on 32 vCPUs (AMD EPYC, Intel Xeon).", "def2-TZVPD single points in PySCF, in four functionals in SMD water, and in ωB97M-V also in C-PCM and a vacuum, 8 runs (29 atoms): 890 to 1,409 s each on 8 vCPUs (AMD EPYC, Intel Xeon).", "search by a learned potential (OrbMol-v2) plus a model of solvation, 3 runs (11 to 18 atoms): 121 to 238 s each on 16 vCPUs (AMD EPYC, Intel Xeon).", "relaxation of the lowest candidates by B3LYP-D4 in C-PCM water, in PySCF, 2 runs (15 to 18 atoms): 295 to 352 s each on 8 vCPUs (AMD EPYC).", "vibrations by B3LYP-D4 in C-PCM water, in PySCF, 2 runs (15 to 18 atoms): 294 to 537 s each on 16 vCPUs (AMD EPYC, Intel Xeon).", "relaxation of the lowest candidates by B3LYP-D4 in C-PCM water, in PySCF, 3 runs (2 to 11 atoms): 12 to 117 s each on 4 vCPUs (AMD EPYC).", "vibrations by B3LYP-D4 in C-PCM water, in PySCF, 3 runs (2 to 11 atoms): 7 to 113 s each on 4 vCPUs (AMD EPYC).", "search by a learned potential (OrbMol-v2) plus a model of solvation, 2 runs (2 to 5 atoms): 11 to 15 s each on 4 vCPUs (AMD EPYC).", "def2-TZVPD single points in PySCF, in four functionals in SMD water, and in ωB97M-V also in C-PCM and a vacuum, 5 runs (2 to 18 atoms): 11 to 610 s each on 4 vCPUs (AMD EPYC, Intel Xeon)."]}